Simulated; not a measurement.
{"formula": "AgCrHfS4", "space_group": "P2", "property": "effective masses", "method": {"name": "r²SCAN without spin–orbit coupling or phonons, as the bare bands' conductivity masses, averaged over each edge's carriers at 300 K", "program": "The DFT code and BoltzTraP2 26.3.1", "known_error": "We have no test on magnets, whose masses depend strongly on the functional."}, "notes": ["A carrier's mass is the harmonic mean over directions.", "The distance to the next band is the least at one k-point, among the states within 0.1 eV of the edge.", "The moments are held in their order, which a real crystal may have lost at 300 K. Another order, even of nearly the same energy, can halve or double a heavy mass.", "The remaining notes are on the crystal's structure and ground state.", "r²SCAN can choose the wrong magnetic order, or give one to a crystal that really has none."], "caution": "The crystal's structure or ground state is in some doubt; see the notes after the results.", "values": {"electron_mass_mₑ": 1.2, "electron_masses_by_direction_mₑ": {"at 15° from a": 0.9, "along b": 1.1, "at 15° from the normal to the ab plane": 2.2}, "electron_density_of_states_mass_mₑ": 1.8, "effective_density_of_conduction_states_at_300_K_per_cm3": 5.8e+19, "distance_to_the_next_conduction_band_of_its_spin_eV": 0.05, "hole_mass_mₑ": 0.81, "hole_masses_by_direction_mₑ": {"at 12° from [10−1]": 0.54, "at 15° from [101]": 0.61, "along b": 4.4}, "hole_density_of_states_mass_mₑ": 1.4, "effective_density_of_valence_states_at_300_K_per_cm3": 4.3e+19, "distance_to_the_next_valence_band_of_its_spin_eV": 0.02}, "structure": {"cell": {"a": 6.168, "b": 7.142, "c": 6.552, "beta": 95.53}, "sites": [["Ag", "1a", 0, 0, 0], ["Ag", "1a", 0, 0.4364, 0], ["Cr", "1b", 0, 0.4087, 0.5], ["Cr", "1d", 0.5, 0.1538, 0.5], ["Hf", "1b", 0, -0.0827, 0.5], ["Hf", "1d", 0.5, 0.6451, 0.5], ["S", "2e", 0.1822, 0.6523, 0.7201], ["S", "2e", 0.1973, 0.1702, 0.7116], ["S", "2e", 0.3054, 0.3935, 0.2919], ["S", "2e", 0.3196, -0.0881, 0.282]], "relaxed_in": "r²SCAN", "starting_structure": "a calculated one from the Materials Project"}, "ground_state": {"method": "r²SCAN", "program": "dft", "energy_above_hull_meV_per_atom": 24, "magnetic_order": "antiferromagnetic"}, "notes_on_the_results": {"notes": ["The magnetic cell is twice as large as the crystal's primitive cell. That folds the bands, so the next band can be the same one, brought from another wavevector.", "The remaining notes are on the crystal's structure and ground state.", "The crystal's relaxation moved far from the starting structure.", "Another structure of this formula, one from the Materials Project in space group Imma, lies 21 meV per atom below the crystal.", "Without a U, the gap in r²SCAN of a compound with moments on an open d shell can be several times too narrow."]}, "run_times": {"this_property": ["r²SCAN single point with band energies, 9 runs (28 atoms, 72 k-points, spin-polarised): from 57 s (bands at 1 k-point) to 6.3 min (bands at 257 k-points) on 16 vCPUs (AMD EPYC), summing to 36 min.", "BoltzTraP2, band interpolation and Boltzmann transport (28 atoms, 16 bands, 698 irreducible k-points): 20 s on 4 vCPUs (AMD EPYC).", "Together these used 9.6 vCPU-hours."]}}